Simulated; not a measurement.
{"formula": "SrFe2OSe2", "space_group": "Pmmn", "property": "magnetic ordering temperature, exchange couplings and magnons", "method": {"name": "r²SCAN fit to collinear orders' energies, with a classical Monte Carlo", "program": "The DFT code and UppASD 6.0.2", "known_error": "On insulators in our tests, it came within a quarter of the measured ordering temperature for 8 of 17, and was mostly too high."}, "notes": ["These values belong to the calculated collinear order, which may well not be the real one, and another order would have others.", "The couplings are from the energies of collinear orders, with the relaxed crystal held. 21 runs were made, in cells of up to 24 atoms. The k-meshes have 45 to 90 points.", "The model leaves out anisotropy, which can hold a collinear order against a small gain.", "The Curie–Weiss temperature is much rougher than an ordering temperature, and can have the wrong sign where couplings compete.", "A coupling's neighbours are the number of such pairs that an atom of its first site has, on average.", "With the same couplings, quantum spins S would have mean-field and Curie–Weiss temperatures (S + 1)/S times as large as these classical ones.", "For Cr, Mn, Fe and Ni, r²SCAN's couplings are about 1.2 to 2.2 times too strong (judging by Alaei et al., arXiv:2504.15764). Classical spins order too low, which partly hides that in the temperature.", "The remaining notes are on the crystal's structure and ground state.", "r²SCAN can choose the wrong magnetic order, or give one to a crystal that really has none.", "r²SCAN puts the magnetic metals Cr, Fe and Co too low in energy beside many of their compounds, so this crystal's energy above the hull may be too high."], "caution": "Some of these results are doubtful; see the notes after them.", "structure": {"origin_choice": 2, "cell": {"a": 3.978, "b": 9.509, "c": 6.577}, "sites": [["Sr", "2a", 0.25, 0.25, 0.0214], ["Fe", "4e", 0.25, 0.5757, 0.6118], ["O", "2b", 0.25, 0.75, 0.7452], ["Se", "4e", 0.25, 0.5512, 0.2454]], "relaxed_in": "r²SCAN", "starting_structure": "a calculated one from the Materials Project"}, "values": {"neel_temperature_K": null, "mean_field_temperature_K": 467, "curie_weiss_temperature_K": -348, "model_keeps_the_order": false, "magnon_bandwidth_meV": null, "mean_spins_with_what_they_induce_μB": {"Fe": 4.0}, "chief_couplings": [{"pair": "Fe–Fe", "distance_Å": 2.86, "neighbours": 2, "spins": "half opposed", "J_meV": 3.1}, {"pair": "Fe–Fe", "distance_Å": 3.31, "neighbours": 1, "spins": "opposed", "J_meV": -78.4}, {"pair": "Fe–Fe", "distance_Å": 3.98, "neighbours": 2, "spins": "opposed", "J_meV": -18.7}, {"pair": "Fe–Fe", "distance_Å": 5.18, "neighbours": 2, "spins": "parallel", "J_meV": 1.6}, {"pair": "Fe–Fe", "distance_Å": 5.36, "neighbours": 4, "spins": "half opposed", "J_meV": 4.5}, {"pair": "Fe–Fe", "distance_Å": 7.36, "neighbours": 2, "spins": "opposed", "J_meV": -0.7}]}, "ground_state": {"method": "r²SCAN", "program": "dft", "energy_above_hull_meV_per_atom": 29, "magnetic_order": "antiferromagnetic"}, "notes_on_the_results": {"notes": ["They are fitted to E = −Σ J e·e over pairs of unit vectors, so a positive J favours parallel spins. There are 11 couplings, out to 7.4 Å, which take in those of longer bonds. Of the couplings, 5 are too small to tell from none, and taken as none. The fit has no separate term for one bond within that reach. The fit misses the energies by 1.2 meV per spin, where those energies span 130 meV per spin. With only 7 of the couplings it misses by 1.5, so the others may be standing in for something else, and the results are rough.", "All of one atom's couplings add up to: Fe +120 meV. In such a sum each counts as positive where it favours this order. In the model, parallel spins lie 105 meV per spin above this order, with the structure held.", "Cooled in UppASD, the model ends in a spiral or canted state, 0.21 meV per spin below this order. That gain is 0.3% of the cooled state's energy. In that state the Fe–Fe pairs at 5.36 Å that are opposed in this order have a mean cosine of +0.07, and the Fe–Fe pairs at 5.36 Å that are parallel in this order have a mean cosine of +0.07. The gain is under twice what the fit misses its own energies by, so it doesn't show which state is really lower.", "In a classical Monte Carlo (UppASD) the cooled state orders at 73 K, against 467 K in mean field. Since that state isn't the collinear order that was calculated, only the mean-field figure, which is nearly the same for both, is given as a value. In two directions or three the order has next to no stiffness against a slow twist, since its couplings are weak there, or cancel. The Monte Carlo's figure then rests on what little holds the order together, and on the shape of the sample that was simulated, so it isn't given as a value. Whether and where the real crystal orders would also depend on quantum fluctuations and on the anisotropy, which is left out.", "The remaining notes are on the crystal's structure and ground state.", "In its magnetic order, a distortion strains the crystal by up to 1.5% and shifts atoms by up to 0.08 Å, which is averaged out in the structure that is given.", "Without a U, the gap in r²SCAN of a compound with moments on an open d shell can be several times too narrow."]}, "run_times": {"this_property": ["r²SCAN single point, 17 runs (24 atoms, spin-polarised): from 11 s to 50 s (both of those: 48 k-points) on 16 vCPUs, summing to 8.3 min.", "r²SCAN single point, 4 runs (12 atoms, 90 k-points, spin-polarised): 23 to 98 s each on 4 vCPUs (AMD EPYC), summing to 3.3 min.", "UppASD, classical Heisenberg Monte Carlo temperature scan with the model's ground state (8 spins and 52 couplings per cell, supercells of some thousands of spins): 60 s on 16 vCPUs (AMD EPYC).", "Together these used 2.7 vCPU-hours."]}}